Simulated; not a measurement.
{"material": "amorphous Ta₅₅La₁₈Nb₁₆Hf₁₁ oxide", "nominal_atomic_percent": {"Hf": 3.37, "La": 5.51, "Nb": 4.9, "O": 69.37, "Ta": 16.85}, "how_its_cells_were_made": "The learned potential PET-MAD-S 1.6 cooled 6 melts of about 101 atoms (starting temperature 3900 to 4500 K) at 87 to 99 K/ps, with its pressure corrected to DFT's, to 45% of their starting temperature, and then to 300 K in a few ps. VASP, in r²SCAN+rVV10 without spin, then relaxed each glass's atoms and volume at 0 K. Springs kept the hot anions from pairing. So fast a quench leaves more disorder than a real glass has, and the composition may really crystallise or unmix.", "cell": "Number 5 of 6. One cell's values scatter about the glass's.", "atoms_in_the_cell": {"Hf": 4, "La": 6, "Nb": 5, "O": 72, "Ta": 17}, "structure": {"method": "A learned potential's quench, last relaxed in r²SCAN+rVV10 by our DFT code.", "cubic_cell_side_angstrom": 11.126, "positions_angstrom": {"Hf": [[2.9, 4.51, 1.71], [8.22, 4.78, 10.8], [4.59, 9.28, 5.0], [0.74, 5.19, 4.15]], "La": [[0.21, 6.34, 0.1], [5.95, 6.87, 7.65], [3.75, 1.39, 10.76], [7.72, 2.98, 3.0], [3.02, 8.47, 9.42], [0.49, 10.42, 4.62]], "Nb": [[8.39, 8.05, 1.34], [6.07, 11.03, 2.64], [0.56, 10.01, 0.68], [10.14, 7.59, 7.51], [8.1, 3.29, 7.45]], "O": [[1.81, 1.35, 3.85], [3.41, 7.08, 7.4], [0.11, 1.93, 0.51], [7.18, 9.02, 8.31], [4.61, 4.67, 6.38], [0.7, 0.84, 6.64], [10.09, 2.93, 7.81], [4.45, 5.6, 9.21], [2.83, 2.33, 1.73], [10.62, 9.94, 10.27], [7.23, 0.8, 3.97], [6.02, 9.43, 3.65], [7.09, 10.85, 10.13], [9.76, 9.42, 7.85], [9.9, 6.75, 9.05], [5.91, 2.14, 10.45], [10.97, 6.24, 6.15], [9.36, 10.56, 5.26], [2.73, 10.19, 5.75], [4.28, 0.01, 3.69], [8.61, 7.45, 6.24], [0.92, 8.04, 7.52], [2.32, 5.93, 5.22], [3.66, 3.1, 8.85], [8.31, 8.72, 10.55], [8.33, 2.32, 5.77], [3.5, 3.96, 3.69], [8.56, 3.03, 0.72], [8.2, 7.7, 3.24], [2.18, 10.54, 8.65], [10.29, 4.36, 10.35], [5.14, 10.99, 0.94], [1.55, 8.33, 0.77], [6.88, 5.72, 9.66], [10.87, 8.19, 4.3], [4.42, 0.78, 7.64], [10.1, 2.11, 3.21], [7.17, 9.64, 1.48], [1.73, 4.47, 7.74], [1.69, 4.4, 0.02], [6.61, 4.82, 0.9], [7.8, 0.31, 7.72], [1.61, 6.2, 2.37], [0.3, 10.98, 2.3], [4.81, 9.12, 7.19], [7.85, 4.98, 7.08], [6.3, 2.69, 7.6], [4.18, 4.15, 0.12], [0.97, 3.85, 2.64], [4.19, 6.16, 2.69], [5.37, 2.01, 2.57], [4.19, 8.78, 0.96], [9.02, 6.29, 0.76], [1.74, 6.32, 9.29], [10.13, 8.64, 1.41], [8.23, 3.11, 9.44], [9.9, 5.47, 3.79], [6.2, 10.63, 5.98], [0.49, 3.62, 5.41], [3.43, 6.42, 0.35], [7.49, 0.99, 1.52], [2.07, 10.83, 0.15], [0.99, 2.31, 9.11], [4.63, 2.19, 5.27], [6.3, 4.75, 4.1], [5.27, 7.81, 9.88], [4.79, 10.22, 9.64], [2.62, 2.26, 6.74], [5.08, 7.21, 5.17], [9.29, 0.9, 9.93], [6.4, 7.41, 0.81], [3.14, 8.58, 3.6]], "Ta": [[8.84, 10.1, 9.36], [9.4, 7.14, 4.53], [0.57, 1.97, 2.41], [3.06, 7.65, 1.99], [10.49, 2.54, 9.99], [7.55, 1.58, 10.88], [5.43, 5.93, 10.99], [5.96, 10.42, 8.0], [0.75, 2.8, 7.03], [2.58, 0.28, 7.14], [2.86, 4.69, 9.64], [7.92, 0.41, 5.72], [4.52, 2.89, 7.05], [5.83, 9.28, 0.03], [3.77, 1.9, 3.55], [1.79, 6.34, 7.04], [4.7, 5.45, 4.5]]}}, "density": {"method": "The volume that VASP's r²SCAN+rVV10 gave after the learned potential's quench.", "known_error": "It was 4% from the measured density (root mean square) in 45 oxide glasses and dense films.", "g_per_cm3": 7.52}, "thermal_conductivity": {"method": "Calculated by the harmonic theory of Allen and Feldman, in r²SCAN+rVV10 without spin, by our plane-wave PAW DFT code. That relaxed the cell's atoms again at its volume, to 0.003 eV/Å, and found its force constants by perturbation theory, at 500 eV and Γ. They were interpolated to 4×4×4 wavevectors, with the long-ranged forces of the Born charges. A mode's diffusivity sums its couplings to the others by the heat flux, and we gave that sum's delta function a Gaussian's standard deviation of 1 meV, which is four spacings of the lower half of the modes. The modes have Bose–Einstein statistics, and the structure is frozen at every temperature. Anharmonicity, the long free paths of sound waves, any electrons' heat and a film's interfaces are left out.", "known_error": "It usually reads low, and it failed its check on films. For about 55 bulk oxide glasses at room temperature, it gave a median 0.8 of the measured value, and 0.65 to 1.1 for eight in ten. About a quarter of those were measured as diffusivities, which we multiplied by our own heat capacities. For 19 oxide and nitride films the median was 0.8 too, but that range was 0.5 to 1.6, and it predicted the changes between one laboratory's films no better than assuming none. In–Zn and In–Ga–Zn oxides read 0.45 to 0.75, and no oxide of Hf or Zr could be checked. Other temperatures are nearly unchecked, and the cold values can be much lower still, as Si₃N₄'s was at 100 K.", "at_300_k_w_per_m_k": 0.705, "along_x_y_and_z_at_300_k_w_per_m_k": [0.676, 0.706, 0.732], "by_temperature_w_per_m_k": {"100 K": 0.363, "150 K": 0.491, "200 K": 0.586, "250 K": 0.655, "300 K": 0.705, "400 K": 0.769, "500 K": 0.806, "600 K": 0.828}}, "dielectric_response": {"method": "Perturbation theory in r²SCAN+rVV10 by our DFT code, on a shifted 2×2×2 mesh, with the ions' part from the harmonic modes at Γ. One soft mode can dominate that part in a cell.", "known_error": "These weren't themselves checked against measurements. In 356 oxide cells both constants were a median 2% above those of a method in VASP, whose static constant erred by about 25% against measured oxides. That one was 1.6 to 1.8 times too high for five of nine films with much La or Zr, and only 0.4 to 0.6 of the four highest measured constants, those of Nb₂O₅, SrTa₂O₆, LaLuO₃ and a bismuth borate.", "electronic_dielectric_constant": 4.5, "static_dielectric_constant": 24.3, "mean_born_charges_e": {"Hf": 5.16, "La": 4.59, "Nb": 5.82, "O": -2.45, "Ta": 5.82}}, "run_times": ["r²SCAN+rVV10 relaxation, perturbation theory with a field and Allen–Feldman sums in our DFT code (104 atoms): 732 s on 16 vCPUs (AMD EPYC)."]}